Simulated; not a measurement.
{"formula": "PbUSiO6·H2O", "space_group": "P2_1/c", "property": "elastic stiffness", "method": {"name": "r²SCAN, from the stresses under strains of about 1% with the atoms relaxed, at 0 K", "program": "dft", "known_error": "In our tests of r²SCAN on semiconductors and insulators without moments, the bulk modulus was typically 6% from the measured one (167 crystals), and the shear modulus 4%, mostly too high (57)."}, "notes": ["The constants are the independent ones, in Voigt's notation, with x along a and y in the plane of a and b.", "The first three moduli are a polycrystal's, as Hill's means of Reuss's and Voigt's bounds, and they give the sound speeds and the Debye temperature. The hydrostatic bulk modulus is a single crystal's, in the limit of zero pressure. The minimum conductivity is Cahill's estimate of what vibrations alone would carry in the same solid fully disordered, at high temperature, and isn't the crystal's.", "An elastically stable crystal can still have unstable vibrations.", "The values leave out spin–orbit coupling.", "The remaining notes are on the crystal's structure and ground state.", "Where empty 5f levels set the gap, that in r²SCAN can be far narrower than a hybrid functional's, and we haven't tested it against measurement.", "With spin–orbit coupling a gap in r²SCAN is usually too narrow, so it needn't be nearer the real one than the gap without."], "caution": "The crystal's structure or ground state is in some doubt; see the notes after the results.", "structure": {"cell": {"a": 6.782, "b": 6.897, "c": 13.293, "beta": 104.24}, "sites": [["Pb", "4e", 0.065, 0.0658, 0.3783], ["U", "4e", 0.4758, 0.227, 0.1769], ["H", "4e", 0.0622, 0.5192, 0.589], ["H", "4e", 0.1341, 0.5238, 0.3751], ["Si", "4e", 0.4042, 0.7107, 0.0738], ["O", "4e", 0.0695, 0.0723, 0.9103], ["O", "4e", 0.1747, 0.633, 0.026], ["O", "4e", 0.2051, 0.2249, 0.6634], ["O", "4e", 0.2486, 0.6855, 0.2999], ["O", "4e", 0.4102, 0.5935, 0.6441], ["O", "4e", 0.4629, 0.2315, 0.5112], ["O", "4e", 0.4774, 0.0606, 0.3338]], "relaxed_in": "r²SCAN", "starting_structure": "a calculated one from the Materials Project"}, "values": {"bulk_modulus_GPa": 68.8, "shear_modulus_GPa": 34.8, "young_modulus_GPa": 89.4, "poisson_ratio": 0.28, "elastically_stable": true, "elastic_constants_GPa": {"C11": 90.3, "C12": 41.8, "C13": 28.0, "C22": 164, "C23": 52.8, "C33": 154, "C44": 40.6, "C55": 22.9, "C66": 26.2, "C15": -2.7, "C25": 0.4, "C35": -8.9, "C46": -0.9}, "density_g_per_cm3": 6.47, "hydrostatic_bulk_modulus_GPa": 64.9, "bulk_modulus_bounds_GPa": [64.9, 72.6], "shear_modulus_bounds_GPa": [32.6, 37.0], "universal_anisotropy_index": 0.79, "bulk_over_shear_modulus": 1.98, "young_moduli_along_x_y_z_GPa": [78.0, 133, 131], "linear_compressibilities_along_x_y_z_per_TPa": [8.68, 2.53, 4.2], "longitudinal_sound_speed_km_per_s": 4.22, "transverse_sound_speed_km_per_s": 2.32, "mean_sound_speed_km_per_s": 2.58, "debye_temperature_K": 331, "minimum_lattice_thermal_conductivity_W_per_m_K": 0.91}, "measured": ["Measured: density 6.5 g/cm³ (kasolite, natural mineral).", "Measured: density 6.5 g/cm³ (kasolite)."], "ground_state": {"method": "r²SCAN", "program": "dft", "energy_above_hull_meV_per_atom": 0, "magnetic_order": "none"}, "notes_on_the_results": {"notes": ["The remaining notes are on the crystal's structure and ground state.", "The ground state's band edges weren't searched for again with spin–orbit coupling, so its gap with that may be too wide."]}, "run_times": {"this_property": ["r²SCAN relaxation in a fixed cell for the elastic constants, 9 runs (48 atoms, 36 k-points): from 26 s (5 steps) to 2.2 min (7 steps) on 16 vCPUs, summing to 12 min."]}}